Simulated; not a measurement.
{"formula": "SrPd9As2", "space_group": "I4_1/amd", "property": "optical response and colour of a metal", "method": {"name": "r²SCAN", "program": "dft", "known_error": "In our tests on 21 metals, its reflectance near 633 nm missed the measured one by 4 percentage points in the median, but by 19 to 28 in copper, TiN and AuAl₂, and in an earlier test by 38 in VN."}, "notes": ["The spectrum is that of independent particles, without local fields or spin–orbit coupling. The free electrons' damping isn't calculated, but taken as 0.1 eV. The transitions between bands are smeared by 0.1 eV, and their lifetimes, which would smooth peaks and dips, are left out.", "A reflectance is a flat surface's at normal incidence, and the colour is that of its mirror reflection in daylight. They and ε are means over polarisations. The film is free-standing and has that mean ε, and the sunlight is AM1.5G. The sphere is far smaller than the wavelength, and a value for a range is a mean over photon energy.", "The lowest plasmon is taken as the first energy at which ε₁ rises through zero with an ε₂ under 2, or under 5 if that zero is sharp."], "values": {"unscreened_plasma_energy_of_free_electrons_eV": 3.06, "least_unscreened_plasma_energy_over_polarisations_eV": 2.32, "polarisation_of_plasmon_and_onset": "along c", "lowest_plasmon_eV": null, "interband_onset_eV": null, "reflectance_percent": {"450 nm": 58, "550 nm": 63, "633 nm": 61, "650 nm": 61}, "permittivity_at_633_nm": {"ε1": -6.2, "ε2": 22}, "interband_ε2": {"0.5 eV": 87, "0.75 eV": 56, "1 eV": 40, "1.25 eV": 34, "1.5 eV": 30, "2 eV": 22, "3 eV": 10, "5 eV": 4.5}, "plasmonic_quality_−ε1/ε2_at_633_nm": 0.28, "colour_CIELAB": {"L*": 83, "a*": -2, "b*": 3, "C*": 4}, "sunlight_absorbed_by_an_opaque_piece_percent": 36, "daylight_through_a_10_nm_film_percent": 22, "width_of_hyperbolic_range_eV": 0.0, "absorption_of_a_small_sphere_in_water_um2_per_um3": {"400 to 700 nm": 18, "700 to 1350 nm": 4.5}, "mean_interband_ε2_from_800_to_2500_nm": 46}, "structure": {"origin_choice": 2, "cell": {"a": 10.976, "c": 6.728}, "sites": [["Sr", "4a", 0, 0.75, 0.125], ["Pd", "4b", 0, 0.25, 0.375], ["Pd", "32i", 0.1225, 0.0497, 0.1863], ["As", "8d", 0, 0, 0.5]], "relaxed_in": "r²SCAN", "starting_structure": "a calculated one from the Alexandria database"}, "ground_state": {"method": "r²SCAN", "program": "dft", "energy_above_hull_meV_per_atom": 53, "magnetic_order": "none"}, "notes_on_the_results": {"notes": ["The free electrons' plasma energy is 3.06 eV (2.3 across c and 4.2 along c). The plasmon is given for light polarised along c, where the crystal conducts best. That polarisation's ε₁ first rises through zero at 5.79 eV, but with an ε₂ of 3.7 that is too damped to count as a plasmon. With such a loss a zero counts only if its width is under a fifth of its energy, and this one's width is 2.78 eV. That polarisation has no plasmon up to 24 eV.", "For light polarised along c, the ε₂ of the transitions between bands is already over 1 at 0.3 eV, the lowest energy that is looked at, so no onset is given.", "The absorption of a small sphere of it in water has no strong, clear peak between 0.5 and 5 eV, but rises to 86 μm² per μm³ by 5 eV. The sphere's plasmon needs ε₁ near −3.5 and a small ε₂.", "From 6.96 eV to 7.44 eV, ε₁ is negative for one polarisation and positive for another, and that is the widest of several such stretches. But to count as hyperbolic it has to be larger in size than ε₂ in both, and no such range is 0.05 eV wide. Within that stretch it comes nearest at 7.16 eV, where ε is 0.15 + 3.6i across c and −0.15 + 3.4i along c."]}, "run_times": {"this_property": ["r²SCAN single point with independent-particle optics (24 atoms, 160 k-points, 80-point k-mesh for the optics, 424 bands, k·p interpolation between the k-points): 4.4 min on 16 vCPUs (Intel Xeon)."]}}